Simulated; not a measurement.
{"formula": "Pb2NbO2(SeO3)2Cl", "space_group": "P2_1", "property": "the gap and the moments in a hybrid functional", "method": {"name": "a hybrid functional, starting from the crystal as relaxed in r²SCAN", "program": "dft", "settings": {"hybrid": "B3LYP"}, "run_in": "B3LYP", "as_run": ["The DFT code calculated the crystal as relaxed in r²SCAN, with no atom moved, in B3LYP, which has 20% exact exchange at every range, with parameters fitted to molecules."], "in_general": "Bands and any moments are made self-consistent in the hybrid from the ground state's magnetic order, with atoms held and without spin–orbit coupling. The less a crystal screens, the more exact exchange it needs. In our tests against 125 nonmagnetic solids' measured gaps, HSE06 was mostly nearer where PBE0 gave under 5 eV, which averaged 0.5 too wide. PBE0 was nearer above. Beyond 6.5 eV both fell short. The DFT code gives the levels and the moments, and our own scripts find the band edges among them.", "caveats": ["Spin–orbit coupling, which is left out, may narrow this gap. In our tests on 186 insulators with lead, pooled over methods from PBE and r²SCAN to hybrids and G₀W₀, it took 0.3 eV off the gap in the median, and up to 1.4."]}, "notes": ["The DFT code calculated the crystal as relaxed in r²SCAN, with no atom moved, in B3LYP, which has 20% exact exchange at every range, with parameters fitted to molecules."], "structure": {"cell": {"a": 8.656, "b": 5.429, "c": 10.803, "beta": 112.31}, "sites": [["Pb", "2a", 0.1837, 0, 0.202], ["Pb", "2a", 0.3122, 0.4523, 0.5213], ["Nb", "2a", 0.342, 0.4465, 0.9302], ["Se", "2a", 0.1142, 0.9479, 0.7932], ["Se", "2a", 0.483, 0.4443, 0.2715], ["Cl", "2a", 0.1421, 0.9306, 0.4523], ["O", "2a", 0.0918, 0.3998, 0.2654], ["O", "2a", 0.1262, 0.2184, 0.8807], ["O", "2a", 0.1759, 0.7344, 0.923], ["O", "2a", 0.3185, 0.3815, 0.1267], ["O", "2a", 0.3289, 0.505, 0.7648], ["O", "2a", 0.421, 0.6967, 0.3339], ["O", "2a", 0.4383, 0.2198, 0.3672], ["O", "2a", 0.4695, 0.1415, 0.9637]], "relaxed_in": "r²SCAN", "starting_structure": "a measured one from the Crystallography Open Database"}, "values": {"band_gap_by_B3LYP_in_eV": 3.97}, "notes_on_the_results": {"notes": ["Band gap (B3LYP): 3.97 eV, indirect, from a point near k = (0, 0.38, 0.5) to Γ. The least direct gap is 4.12 eV, at the zone-boundary point k = (0, 0, 0.5). Spin–orbit coupling, which is left out, may narrow this gap. In our tests on 186 insulators with lead, pooled over methods from PBE and r²SCAN to hybrids and G₀W₀, it took 0.3 eV off the gap in the median, and up to 1.4. r²SCAN's own gap is 2.77 eV, and its least direct gap is 2.87 eV. Here k is in the reciprocal axes of the conventional cell."]}, "run_times": {"this_calculation": ["B3LYP single point with band energies (28 atoms, 30 k-points, bands at 7 k-points): 1.8 min on 32 vCPUs (AMD EPYC)."]}}